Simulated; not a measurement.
{"formula": "Y2Fe5Si4", "space_group": "Fmmm", "property": "orbital make-up of the electronic states", "method": {"name": "r²SCAN, with Löwdin's projections of the states", "program": "our DFT code", "known_error": "In our tests on 61 crystals, our DFT code and VASP agreed within 0.05 eV on a centre and 1 point on a share nine times in ten, but another choice of orbitals often changes a share by 10 to 60% of itself, and typically moves a centre by 0.1 eV, or by 0.3 for an early metal's d and 0.7 for a metal's p."}, "notes": ["Our DFT code projects the states on free atoms' orbitals, made orthogonal by Löwdin's method, and our own script averages over energy, so counts and shares are approximate.", "A shell's centre is the mean energy of the middle 80% of its filled states, over all its element's atoms, and its marks are the means around their 10% and 90% points. Its count includes its share of the bonds, so a formally empty shell has one too.", "Energies are from the Fermi level, and states are counted down to −12 eV, or −17 for Y 4d and Si 3p. A shell may have gaps between its marks, so its centre is a mean and needn't be a level. Weight in a distant band can pull a mark far out, and the centre too.", "Densities of states are of both spins, and are converged to about 5%, except beside narrow peaks and in dips. Those at the Fermi level are averaged over about 0.1 eV, so beside a steep edge they take in its tail.", "The rest of the states lies in shells that aren't named, such as most elements' outer s, or in no orbital, as between the atoms. Most metals' empty p shells aren't projected on, so their neighbours' counts and shares take in part of that weight.", "The d shell of Y is wide enough to take in part of the neighbours' states, so its weight in the filled states and at the Fermi level can be too high.", "The remaining notes are on the crystal's structure and ground state.", "r²SCAN puts the magnetic metals Cr, Fe and Co too low in energy beside many of their compounds, so one that has been made can seem unstable, most of all where that element is among its competing phases.", "r²SCAN can give a metal moments that are too large, or that the real one lacks, and can choose the wrong order."], "values": {"filled_shells": {"Y 4d": {"electrons_per_atom": 2.2, "centre_eV": -2.51, "lower_mark_eV": -7.5, "upper_mark_eV": -0.5}, "Fe 3d": {"electrons_per_atom": 6.9, "centre_eV": -2.54, "lower_mark_eV": -4.4, "upper_mark_eV": -0.8}, "Si 3p": {"electrons_per_atom": 3.1, "centre_eV": -3.65, "lower_mark_eV": -6.4, "upper_mark_eV": -1.2}}, "states_at_the_fermi_level_per_eV_per_atom": 0.38, "mean_states_per_eV_per_atom_in_ranges_from_the_fermi_level": {"−1.5 to 0 eV": 0.79, "−0.3 to 0 eV": 0.46, "0 to 0.3 eV": 0.43, "0 to 1.5 eV": 0.68}, "shares_at_the_fermi_level_percent": {"Fe 3d": 54, "Y 4d": 21, "Si 3p": 14, "the rest": 12}, "states_at_the_fermi_level_per_eV_per_atom_of_its_element": {"Y 4d": 0.43, "Fe 3d": 0.46, "Si 3p": 0.14}}, "structure": {"cell": {"a": 5.356, "b": 9.269, "c": 13.567}, "sites": [["Y", "8i", 0, 0, 0.3624], ["Fe", "4a", 0, 0, 0], ["Fe", "8e", 0.25, 0.25, 0], ["Fe", "8f", 0.25, 0.25, 0.25], ["Si", "16m", 0, 0.1475, 0.1338]], "relaxed_in": "r²SCAN", "starting_structure": "a calculated one from the Alexandria database"}, "ground_state": {"method": "r²SCAN", "program": "our DFT code", "energy_above_hull_meV_per_atom": 117, "magnetic_order": "ferrimagnetic"}, "notes_on_the_results": {"notes": ["Within 1.5 eV of the Fermi level the density of states, per eV and atom and averaged over about 0.1 eV, is highest (1.12) at −1.20 eV. Within 1.5 eV of the Fermi level it is lowest (0.36) at +0.05 eV."]}, "run_times": {"this_property": ["Our DFT code, r²SCAN single point with density of states (11 atoms, 8×8×8 k-mesh, 15×15×15 k-mesh for the density of states, spin-polarised): 73 s on 16 vCPUs (AMD EPYC)."]}}